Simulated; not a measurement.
{"formula": "Nb5Sb4", "space_group": "I4/m", "property": "Mössbauer parameters", "of": {"nucleus": "121Sb"}, "method": {"name": "r²SCAN", "program": "dft", "known_error": "In our tests its isomer shifts missed 16 measured ones by 0.5 mm/s on average, and its quadrupole couplings missed 83 measured ones of various elements, three of them Sb's, by 10% in the median."}, "notes": ["The parameters are for atoms at rest. The coupling is eQVzz, for a tabulated quadrupole moment Q of −543 mb (Stone, IAEA, INDC(NDS)-0833, 2021).", "The isomer shift is against InSb, from the density at the nucleus by a straight line that is fitted to measured shifts. In our tests that line put InSb itself at +0.47 mm/s, and not at zero. How well it ranks similar crystals hasn't been tested.", "Spin–orbit coupling is left out, which can move the gradients at and beside Sb. In our tests it moved some heavy elements' by next to nothing, and Bi's in Bi₂Se₃ by over half."], "caution": "The crystal's structure or ground state is in some doubt; see the notes after the results.", "structure": {"cell": {"a": 10.386, "c": 3.581}, "sites": [["Nb", "2a", 0, 0, 0], ["Nb", "8h", 0.3113, 0.3733, 0], ["Sb", "8h", 0.0543, 0.2913, 0]], "relaxed_in": "r²SCAN", "starting_structure": "a measured one from the Crystallography Open Database"}, "values": {"sites": {"Sb": {"isomer_shift_mm_per_s": 0.51, "quadrupole_coupling_mm_per_s": 6.61, "Vzz_1e21_V_per_m2": -15.1, "asymmetry": 0.15, "Vzz_axis": "at right angles to c (towards a neighbouring Nb)"}}}, "ground_state": {"method": "r²SCAN", "program": "dft", "energy_above_hull_meV_per_atom": 0, "magnetic_order": "none"}, "notes_on_the_results": {"notes": ["By Löwdin's projections, Sb's valence shell holds 1.55 s and 3.41 p electrons, of which the p orbital along the axis of Vzz holds 1.22 electrons, and the two across it 1.09 each on average. These counts move charge from anions to cations, so they compare only between sites with like neighbours, and to about 0.03 electron. So small an imbalance says little about the gradient. In a few test crystals an s electron was worth about −19 mm/s of shift, and a p electron +1.", "The remaining notes are on the crystal's structure and ground state.", "Learned potentials relaxed some other structures of this formula and put them higher, and DFT didn't calculate them, so one may still be lower."]}, "run_times": {"this_property": ["r²SCAN single point with electric field gradients, 2 runs (9 atoms): 6 s (1,029 k-points) and 11 s (2,187 k-points) on 16 vCPUs (AMD EPYC).", "r²SCAN single point (9 atoms, 648 k-points): 7 s on 16 vCPUs (AMD EPYC).", "Together these used 6.4 vCPU-minutes."]}}